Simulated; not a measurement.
{"formula": "Ca2SnS4", "space_group": "Pnma", "property": "lattice thermal conductivity", "of": {"temperature_K": 600}, "method": {"name": "the phonons' Boltzmann equation with three-phonon, four-phonon and isotope scattering, and wave-like tunnelling between branches, on forces from r²SCAN+rVV10", "program": "The DFT code, phono3py 4.13 and FourPhonon 1.3, with our own scripts for the force constants", "known_error": "In our test of r²SCAN near 300 K on 44 crystals that are bonded in three dimensions, it lay typically 13% above single crystals' measured values and 50% above polycrystals', and one in ten was off by a factor of 2."}, "notes": ["The crystal is taken as perfectly ordered, and any mixing of its elements on one kind of site, as in a solid solution, would usually lower the conductivity, and greatly if their masses differ widely.", "The conductivity is a mean over directions, for the perfect lattice as it is at 0 K, whether or not that survives to this temperature.", "The force constants were fitted to the forces in 50 randomly displaced supercells, with Born charges found by perturbation theory with r²SCAN.", "The strongest bonds set the cubic forces' share, which says little of a loosely held atom.", "The carriers' medians are weighted by the heat that each mode carries, and that of the free path needn't be the product of the other two. These medians follow whichever modes still carry the heat, so more scattering can raise them.", "Branches are counted from the lowest at each wavevector.", "The phonons' mesh has 189 wavevectors, and a listed mode's share of the heat is that of all its equivalent wavevectors together. The modes nearest Γ also stand for the longer waves that the mesh misses, so their shares, and those of the lowest frequencies, depend on the mesh.", "Tunnelling between branches is in the conductivity, and is left out of the shares of the heat and of the medians.", "The grains' walls are taken to scatter every phonon. The values by axis within one grain have the bulk crystal's tunnelling.", "An element's sites are numbered in the order in which the structure lists them.", "Wavevectors q are in the reciprocal axes of the conventional cell.", "The values leave out spin–orbit coupling.", "The remaining notes are on the crystal's structure and ground state.", "The gap in r²SCAN+rVV10 is typically 20 to 30% too narrow, by our tests."], "values": {"conductivity_W_per_m_K": 1.8, "conductivity_by_axis_W_per_m_K": {"a": 1.3, "b": 1.9, "c": 2.1}, "isotopically_pure_conductivity_W_per_m_K": 1.8, "conductivity_in_100_nm_grains_W_per_m_K": 1.4, "conductivity_by_axis_within_one_100_nm_grain_W_per_m_K": {"a": 1.0, "b": 1.5, "c": 1.6}, "frequency_below_which_heat_is_carried_in_100_nm_grains_cm-1": {"50%": 46, "90%": 131}, "percent_of_heat_by_the_lowest_three_branches_in_100_nm_grains": 54, "lattice_thermal_diffusivity_mm2_per_s": 1.2, "isochoric_heat_capacity_MJ_per_m3_K": 1.53, "heat_carriers": {"median_free_path_nm": 28, "median_speed_km_per_s": 2.2, "median_lifetime_ps": 10, "percent_of_heat_capacity_that_carries_half_the_heat": 0.74}, "frequency_below_which_heat_is_carried_cm-1": {"50%": 38, "90%": 112}, "percent_of_heat_by_frequency_cm-1": {"0 to 20": 10, "20 to 40": 43, "40 to 60": 21, "60 to 80": 10, "80 to 100": 4, "100 to 120": 3, "120 to 140": 3, "140 to 160": 2, "over 160": 5}, "percent_of_heat_by_branch": {"1": 21, "2": 25, "3": 17, "4": 4, "5": 5, "6": 1, "7 to 84": 25}, "modes_that_carry_the_most_heat": [{"branch": 3, "at": "q = (0, 0, 1/9)", "equivalent_wavevectors": 2, "frequency_cm-1": 32, "speed_km_per_s": 5.5, "lifetime_ps": 26, "percent_of_heat": 4.7}, {"branch": 2, "at": "q = (0, 1/7, 1/9)", "equivalent_wavevectors": 4, "frequency_cm-1": 22, "speed_km_per_s": 2.6, "lifetime_ps": 48, "percent_of_heat": 3.6}, {"branch": 2, "at": "q = (1/3, 1/7, 1/9)", "equivalent_wavevectors": 8, "frequency_cm-1": 30, "speed_km_per_s": 2.4, "lifetime_ps": 26, "percent_of_heat": 3.5}, {"branch": 3, "at": "q = (0, 1/7, 0)", "equivalent_wavevectors": 2, "frequency_cm-1": 27, "speed_km_per_s": 4.4, "lifetime_ps": 27, "percent_of_heat": 3.2}, {"branch": 2, "at": "q = (1/3, 0, 1/9)", "equivalent_wavevectors": 4, "frequency_cm-1": 25, "speed_km_per_s": 2.4, "lifetime_ps": 38, "percent_of_heat": 3.1}, {"branch": 3, "at": "q = (0, 1/7, 1/9)", "equivalent_wavevectors": 4, "frequency_cm-1": 40, "speed_km_per_s": 4.6, "lifetime_ps": 10, "percent_of_heat": 2.5}, {"branch": 1, "at": "q = (0, 1/7, 0)", "equivalent_wavevectors": 2, "frequency_cm-1": 13, "speed_km_per_s": 2.3, "lifetime_ps": 70, "percent_of_heat": 2.3}, {"branch": 3, "at": "q = (1/3, 0, 0)", "equivalent_wavevectors": 2, "frequency_cm-1": 34, "speed_km_per_s": 3.6, "lifetime_ps": 16, "percent_of_heat": 2.1}], "heat_capacity_weighted_anharmonic_linewidth_percent_of_frequency": 3.7, "cubic_forces_at_classical_thermal_displacements_percent_of_harmonic": 28, "four_phonon_percent_of_heat_carrying_phonons_scattering": 15, "tunnelling_percent_of_conductivity": 17}, "structure": {"cell": {"a": 13.862, "b": 8.155, "c": 6.542}, "sites": [["Ca", "4a", 0, 0, 0], ["Ca", "4c", 0.2284, 0.25, 0.4908], ["Sn", "4c", 0.4071, 0.25, 0.915], ["S", "4c", 0.0653, 0.25, 0.7393], ["S", "4c", 0.407, 0.25, 0.2766], ["S", "8d", 0.1695, 0.5212, 0.2485]], "relaxed_in": "r²SCAN+rVV10", "starting_structure": "a calculated one from the Materials Project"}, "ground_state": {"method": "r²SCAN+rVV10", "program": "dft", "energy_above_hull_meV_per_atom": 22, "magnetic_order": "none"}, "notes_on_the_results": {"notes": ["The conductivity would be 15% higher without four-phonon scattering, and unchanged in the relaxation-time approximation.", "Our own correction for the longest sound waves, which phono3py's mesh samples poorly, gives 13% of the conductivity.", "Tunnelling isn't calculated again for the mean values without four-phonon scattering, with one isotope of each element and in grains, but is held at 0.31 W/(m K).", "By the fitted force constants, the lowest optical mode at Γ is 41 cm⁻¹, moving the atoms mostly along b, with 42% of its kinetic energy on S (25% on S1 and 11% on S3), 31% on Ca (28% on Ca1) and 27% on Sn; and the lowest mode of the waves that double the cell, at q = (1/2, 0, 0), is 27 cm⁻¹, moving the atoms mostly along b, with 39% of its kinetic energy on S (18% on S3 and 12% on S1), 37% on Sn and 24% on Ca (13% on Ca1 and 11% on Ca2). Under 40 cm⁻¹ the fit can be off by tens of cm⁻¹, and can hide a weak instability.", "A separate calculation of its harmonic spectrum, by frozen waves, found no imaginary mode at its own wavevectors."]}, "run_times": {"this_property": ["Drawing of randomly displaced supercells: 2 s on 4 vCPUs (AMD EPYC).", "r²SCAN+rVV10 single point, 54 runs: from 16 s (84 atoms, 3 k-points) to 1.8 min (140 atoms, 2×2×2 k-mesh) on 16 vCPUs (AMD EPYC), summing to 30 min.", "r²SCAN DFPT permittivity and Born charges with their ground state (28 atoms, 24 k-points, further k-points of its own for the field's response): 71 s on 16 vCPUs (AMD EPYC).", "phono3py and FourPhonon, phonon Boltzmann transport with three-phonon scattering and randomly sampled four-phonon processes, after a fit of force constants to given forces (28 atoms, 189 three-phonon q-points): 10 min on 16 vCPUs (AMD EPYC).", "Together these used 11 vCPU-hours."]}}